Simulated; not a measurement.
{"formula": "Cs3AsS4", "space_group": "Pnma", "property": "point defect", "of": {"defect": "Cl on S's site", "site": ["S", "4c", 0.2129, 0.25, 0.746]}, "method": {"name": "r²SCAN+rVV10 supercell at one k-point, searched from several starting structures in PBEsol, corrected for its size, and set against HSE06's band edges", "program": "VASP 6.6.1, with our DFT code for the band edges and the permittivity, and pydefect 0.10.1 for the correction"}, "notes": ["Charges from +1 to −1 were calculated, in a supercell of 64 atoms whose images lie 13.7 Å apart. There, at one mean-value k-point, away from Γ, VASP relaxed 13 defect structures with PBEsol, and then, with r²SCAN+rVV10, the best at each charge that the defect held. A relaxation stops, often at its first step in the second functional, once it is predicted to gain under 4 meV more in the first or 8 meV in the second, and that gain is counted. One that runs out of steps may have up to 50 meV left. The size correction (after Kumagai and Oba) uses a static permittivity of 6.5 to 8.5 by axis. Of three sites it is on the one that is lowest at a charge of +1, by 0.06 and 0.08 eV in PBEsol. Its other charges were started only there, and on another site its levels may differ.", "The remaining notes are on the crystal's structure and ground state.", "The gap in r²SCAN+rVV10 is typically 20 to 30% too narrow, by our tests."], "caution": "Some of these results are doubtful; see the notes after them.", "values": {"host_band_gap_eV": 3.47, "stable_charges": [1, 0, -1], "transition_levels": [{"charges": "+1/0", "above_valence_band_eV": 1.48, "below_conduction_band_eV": 2.0}, {"charges": "0/-1", "above_valence_band_eV": 2.02, "below_conduction_band_eV": 1.45}], "formation_energy_with_fermi_level_at_valence_band_top_eV": {"+1": -0.43, "0": 1.05, "-1": 3.07}, "formation_energy_with_fermi_level_in_mid_gap_eV": 1.05, "growth_for_these_energies": {"favours_the_defect": "most", "chemical_potentials_from_elements_at_0_K_eV": {"Cl": -1.94, "S": -0.07}, "in_equilibrium_with": ["solid CsCl from the Materials Project", "solid CsAsS₂ (structure by analogy)"]}, "unpaired_electrons": {"+1": 0, "0": 1, "-1": 0}, "capture_of_a_carrier": {"charge_before": 1, "captures": "electron", "zero_phonon_line_eV": 2.0, "relaxation_energy_eV": 1.17, "mean_phonon_energy_meV": 32, "huang_rhys_factor": 36.8, "classical_barrier_to_nonradiative_capture_eV": 0.15, "emission_peak_if_radiative_eV": 0.83, "emission_width_at_300_K_eV": 0.61}}, "structure": {"cell": {"a": 9.691, "b": 11.579, "c": 9.68}, "sites": [["Cs", "4c", 0.1577, 0.25, 0.0938], ["Cs", "8d", 0.0373, 0.5391, 0.2956], ["As", "4c", 0.2255, 0.25, 0.522], ["S", "4c", 0.018, 0.25, 0.4343], ["S", "4c", 0.2129, 0.25, 0.746], ["S", "8d", 0.1682, 0.5948, 0.9551]], "relaxed_in": "r²SCAN+rVV10", "starting_structure": "a calculated one from the Alexandria database"}, "ground_state": {"method": "r²SCAN+rVV10", "program": "our DFT code", "energy_above_hull_meV_per_atom": 0, "magnetic_order": "none"}, "notes_on_the_results": {"notes": ["Aligned by the mean electrostatic potential, HSE06's valence-band top lies 0.44 eV below r²SCAN+rVV10's, and its conduction-band bottom 0.33 eV above r²SCAN+rVV10's, whose gap is 2.70 eV with the supercell's settings. Unless it is said below, a deep level stays put while those edges move, so its depth changes by that edge's shift.", "At a charge of +1, it has 1 As at 2.42 Å, where S had 1 As at 2.17 Å. At a charge of 0, with one unpaired electron and 97% of the atoms' spin on one As, three S and one Cl, it has 1 As at 2.89 Å and 5 Cs at 3.21 to 3.42 Å, where S had 1 As at 2.17 Å and 5 Cs at 3.41 to 3.47 Å, and lies 0.5 Å off the site. At a charge of −1, it has 5 Cs at 3.02 to 3.42 Å and 1 As at 3.24 Å, where S had 1 As at 2.17 Å and 4 Cs at 3.47 Å, and lies 1.0 Å off the site.", "At a charge of +1 the defect can capture an electron from the conduction-band bottom, which frees 2.00 eV. The atoms then move, by 6.6 amu^½ Å in mass-weighted distance, and give 1.17 eV to phonons, so the emission peaks at 0.83 eV. Of that relaxation, 0.22 eV is the correction for the cell's size, mostly for the ions' polarisation beyond it. The motion and its forces are only those within the cell. By the forces that set off that motion, the phonons' mean energy is 32 meV, and so the Huang–Rhys factor is 37. That makes the band 0.45 eV wide at half its height in the cold, and 0.61 eV at 300 K. The two states' parabolas cross 0.15 eV up, which is the classical barrier to capture without light. Any error in HSE06's gap passes into these energies. Stiff modes rule the phonons' mean energy, so the Huang–Rhys factor is a lower bound. The electron is taken from its band's edge, though by this method it first traps itself in this crystal, by 0.60 eV, which would lower the zero-phonon line by as much. In our tests in GaN, this method's emission peaks were 0.15 to 0.9 eV too low.", "Cl₂ is taken as no richer than at 1000 K and 1 bar, and all else is at 0 K. With the Fermi level less than 0.43 eV above the valence-band top, or less than 0.40 eV below the conduction-band bottom, its energy is below zero, so it would form until it had pushed the Fermi level back.", "Only the nearest neighbours are listed, so longer bonds may be left out. HSE06 often makes so wide a gap too narrow, by a few tenths of an eV or, in the widest, by over 2 eV, so levels may lie further from one edge or both than is given, and one just inside the true gap may be missed. The edges' error also passes into the formation energies of charged states, and of those with a shallow or localised carrier."], "on_the_method": {"known_error": "Twenty donors' levels were 0.15 eV from measured ones on average, but the seven deeper than 0.1 eV were 0.4 off and the worst 1.4; formation energies were 0.5 eV off for Schottky and Frenkel pairs, nearly all in halides, and a like calculation of neutral oxygen vacancies was 0.8 eV off."}}, "run_times": {"this_property": ["Our DFT code, r²SCAN single point (32 atoms, 8 k-points): 21 s on 4 vCPUs (Intel Xeon).", "Our DFT code, r²SCAN single point (32 atoms, 36 k-points): 8 s on 16 vCPUs (AMD EPYC).", "Our DFT code, r²SCAN single point with band energies, 3 runs (32 atoms): from 9 s (3×3×3 k-mesh, bands at 4 k-points) to 41 s (8 k-points, bands at 46 k-points) on 16 vCPUs, summing to 64 s.", "Our DFT code, HSE06 single point (32 atoms, 4 k-points): 92 s on 32 vCPUs (Intel Xeon).", "Our DFT code, r²SCAN DFPT Γ-point phonons, permittivity and Born charges with their ground state (32 atoms, 3×3×3 k-mesh, further k-points of its own for the field's response): 3.9 min on 16 vCPUs (Intel Xeon).", "pydefect, finite-size charge corrections, 13 runs: 2 to 3 s each on 4 vCPUs (AMD EPYC), summing to 30 s.", "Its runs, timed or not, include those on the perfect crystal, and any on an element, but not those behind its hull of competing phases."]}}